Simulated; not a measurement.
{"formula": "Sc3Ni3Al", "space_group": "Cmcm", "property": "Bader charges", "method": {"name": "r²SCAN, with Bader's analysis of the density", "program": "our DFT code", "known_error": "In our tests on over 100 crystals, our DFT code's and VASP's mean charges of an element differed by 0.01 e in the median, and by about 0.3 e at most, in perchlorates, where our DFT code's match a calculation with all the electrons."}, "notes": ["Sites are numbered by element in the order of the structure's list, and are given only where an element's atoms differ by 0.05 e or more.", "A Bader charge is not an oxidation state: in a salt it's usually smaller, and in an alloy it also counts how the atoms share the space.", "Our own script averages the atoms' charges, and gives any maximum of the density on a bond between two like atoms of a non-metal or metalloid to those atoms.", "Electrons between the atoms, as in an electride, count as an atom's unless the density has a maximum there."], "structure": {"cell": {"a": 4.084, "b": 9.132, "c": 12.136}, "sites": [["Sc", "4c", 0, 0.0182, 0.25], ["Sc", "8f", 0, 0.299, 0.1064], ["Ni", "4c", 0, 0.7327, 0.25], ["Ni", "8f", 0, 0.4124, 0.5906], ["Al", "4a", 0, 0, 0]], "relaxed_in": "r²SCAN", "starting_structure": "a calculated one from the Alexandria database"}, "values": {"mean_charges_e": {"Sc": 1.47, "Ni": -1.78, "Al": 0.91}, "charges_of_unlike_sites_e": {"Ni1": -1.64, "Ni2": -1.85}, "mean_basin_volumes_Å3": {"Sc": 11.7, "Ni": 21.9, "Al": 12.5}}, "ground_state": {"method": "r²SCAN", "program": "our DFT code", "energy_above_hull_meV_per_atom": 29, "magnetic_order": "none"}, "run_times": {"this_property": ["Our DFT code, r²SCAN single point with Bader charges (14 atoms, 384 k-points): 21 s on 16 vCPUs (AMD EPYC)."]}}